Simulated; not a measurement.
{"formula": "TiCo4Zn3", "space_group": "I4/mmm", "property": "relaxed structure and formation energy", "method": {"name": "r²SCAN", "program": "dft", "known_error": "On magnetic metals in our tests, it missed measured formation enthalpies by 0.08 eV per atom and volumes by 2% on average. Its competing phases and elements may have used any of our builds. Put on one zero, their energies agreed within 0.13 meV per atom in nine of ten, but about one magnetic run in fifty ended in another state."}, "notes": ["A learned potential took the relaxation's first steps, and DFT finished it. No distortion of lower symmetry was looked for, except any that an order of spins or orbitals brings, so the crystal may be unstable against one.", "In our tests the cohesive energies of 22 transition metals missed by 0.4 eV per atom on average, and a compound carries its elements' errors in proportion.", "The states at the Fermi level are averaged over about 0.1 eV.", "A label such as Zn1 counts that element's sites, in the structure's order.", "The formation energy is relative to ω-Ti (lower in r²SCAN than its usual form), ferromagnetic fcc Co (lower in r²SCAN than its usual form) and hcp Zn.", "Our list of phases has no other structure of this formula, so none was compared.", "r²SCAN puts the magnetic metals Cr, Fe and Co too low in energy beside many of their compounds, so one that has been made can seem unstable, most of all where that element is among its competing phases. In our tests, the formation energies of CoSb, Co₂P, Zr₂Co, HfCo₂, FeGe, FeSi and Cr₃Si lay about 0.1 to 0.2 eV per atom above measured ones, but those of Pt's alloys with Cr or Fe (CrPt₃, FePt, FePt₃ and Fe₃Pt) lay about as far below.", "r²SCAN can give a metal moments that are too large, or that the real one lacks, and can choose the wrong order."], "caution": "Some of these results are doubtful; see the notes after them.", "structure": {"cell": {"a": 4.116, "c": 11.433}, "sites": [["Ti", "2a", 0, 0, 0], ["Co", "8g", 0, 0.5, 0.1268], ["Zn", "2b", 0, 0, 0.5], ["Zn", "4e", 0, 0, 0.2518]], "relaxed_in": "r²SCAN", "before_relaxation": {"source": "a calculated one from the Alexandria database", "space_group": "I4/mmm", "cell": {"a": 4.079, "c": 11.569}, "sites": [["Ti", "2a", 0, 0, 0], ["Co", "8g", 0, 0.5, 0.1264], ["Zn", "2b", 0, 0, 0.5], ["Zn", "4e", 0, 0, 0.2508]]}}, "values": {"formation_energy_eV_per_atom": -0.091, "energy_above_hull_meV_per_atom": 82, "cohesive_energy_eV_per_atom": 3.59, "band_gap_eV": 0.0, "states_at_fermi_level_per_eV_per_atom": 0.49, "unenhanced_sommerfeld_coefficient_mJ_per_K2_per_mol_of_atoms": 1.16, "density_g_per_cm3": 8.23, "volume_Å3_per_atom": 12.1, "magnetic_order": "antiferromagnetic", "kind_of_order_is_decided_in_this_method": true, "net_moment_μB_per_formula_unit": 0.0, "dimensions_of_bonding": 3, "is_polar": false, "nearest_neighbours_Å": {"Co–Zn": 2.48, "Ti–Co": 2.52}, "neighbours": {"Ti": "8 Co at 2.52 Å and 6 Zn (2 at 2.88 and 4 at 2.91 Å)", "Co": "6 Zn (2 at 2.48, 2 at 2.50 and 2 at 2.52 Å), 2 Ti at 2.52 Å and 6 Co (1 at 2.82, 1 at 2.90 and 4 at 2.91 Å)", "Zn1": "8 Co at 2.52 Å, 2 Zn at 2.84 Å and 4 Ti at 2.91 Å", "Zn2": "8 Co (4 at 2.48 and 4 at 2.50 Å), 5 Zn (1 at 2.84 and 4 at 2.91 Å) and 1 Ti at 2.88 Å"}, "lowest_mixture_of_other_formulas": [{"formula": "TiCo2Zn", "space_group": "Fm-3m", "share_of_atoms": 0.5, "formation_energy_eV_per_atom": -0.288, "structure_is_from": "the Materials Project"}, {"formula": "Co2Zn3", "space_group": "P4_132", "share_of_atoms": 0.417, "formation_energy_eV_per_atom": -0.069, "structure_is_from": "our own calculations"}, {"formula": "Co", "share_of_atoms": 0.083}], "energy_above_that_mixture_meV_per_atom": 82}, "notes_on_the_results": {"notes": ["The hull is built from a list of measured and predicted phases of these elements, in the same method. Most of those were relaxed by a learned potential and then loosely by DFT, which in a few left the potential's cell as it was. Where a further search of such a phase's structure and magnetic order ended lower and lowers the hull, that result counts.", "In its magnetic order, a distortion strains the crystal by up to 2.1%, which is averaged out in the structure that is given."]}, "run_times": {"relaxation_and_ground_state": ["The learned potential PET-OMat, first guess at the structure, which DFT may not use (8 atoms): 6 s on 4 vCPUs (AMD EPYC).", "r²SCAN single point, 2 runs (8 atoms, spin-polarised): 22 s (100 k-points) and 43 s (512 k-points, light settings) on 4 vCPUs (AMD EPYC).", "r²SCAN relaxation, 4 runs (spin-polarised): from 13 s (8 atoms, 400 k-points, 7 steps) to 24 s (16 atoms, 200 k-points, 6 steps) on 16 vCPUs (AMD EPYC), summing to 73 s.", "r²SCAN single point, 18 runs: from 10 s (8 atoms, 512 k-points, light settings) to 92 s (8 atoms, 512 k-points, spin-polarised, light settings) on 4 vCPUs (AMD EPYC), summing to 10 min.", "r²SCAN single point, 11 runs (16 atoms, spin-polarised): from 11 s (256 k-points, light settings) to 1.9 min (432 k-points) on 16 vCPUs, summing to 5.3 min.", "r²SCAN single point with band energies (16 atoms, 432 k-points, bands at 207 k-points, spin-polarised): 1.9 min on 16 vCPUs (AMD EPYC).", "Together these used 3.0 vCPU-hours."]}}